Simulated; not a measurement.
{"formula": "Ti2WGe6", "space_group": "C222", "property": "orbital make-up of the electronic states", "method": {"name": "r²SCAN, with Löwdin's projections of the states", "program": "our DFT code", "known_error": "In our tests on 61 crystals, our DFT code and VASP agreed within 0.05 eV on a centre and 1 point on a share nine times in ten, but another choice of orbitals often changes a share by 10 to 60% of itself, and typically moves a centre by 0.1 eV, or by 0.3 for an early metal's d and 0.7 for a metal's p."}, "notes": ["Our DFT code projects the states on free atoms' orbitals, made orthogonal by Löwdin's method, and our own script averages over energy, so counts and shares are approximate.", "A shell's centre is the mean energy of the middle 80% of its filled states, over all its element's atoms, and its marks are the means around their 10% and 90% points. Its count includes its share of the bonds, so a formally empty shell has one too.", "Energies are from the Fermi level, and states are counted down to −17 eV. A shell may have gaps between its marks, so its centre is a mean and needn't be a level. Weight in a distant band can pull a mark far out, and the centre too.", "Densities of states are of both spins, and are converged to about 5%, except beside narrow peaks and in dips. Those at the Fermi level are averaged over about 0.1 eV, so beside a steep edge they take in its tail.", "The rest of the states lies in shells that aren't named, such as most elements' outer s, or in no orbital, as between the atoms. Most metals' empty p shells aren't projected on, so their neighbours' counts and shares take in part of that weight.", "These states are calculated without spin–orbit coupling, which would split W 5d."], "structure": {"cell": {"a": 4.891, "b": 8.484, "c": 6.7}, "sites": [["Ti", "4k", 0.25, 0.25, 0.6671], ["W", "2a", 0, 0, 0], ["Ge", "4g", 0, 0.3314, 0], ["Ge", "8l", 0.242, 0.4179, 0.3324]], "relaxed_in": "r²SCAN", "starting_structure": "a calculated one, made by putting other elements into a structure from the Materials Project or the Crystallography Open Database and relaxing it with the learned potential PET-OMat"}, "values": {"filled_shells": {"Ti 3d": {"electrons_per_atom": 3.1, "centre_eV": -1.94, "lower_mark_eV": -6.1, "upper_mark_eV": -0.5}, "W 5d": {"electrons_per_atom": 5.2, "centre_eV": -2.81, "lower_mark_eV": -7.0, "upper_mark_eV": -0.9}, "Ge 4s": {"electrons_per_atom": 1.4, "centre_eV": -8.81, "lower_mark_eV": -12.4, "upper_mark_eV": -3.3}, "Ge 4p": {"electrons_per_atom": 2.7, "centre_eV": -4.22, "lower_mark_eV": -9.9, "upper_mark_eV": -1.4}}, "states_at_the_fermi_level_per_eV_per_atom": 0.26, "mean_states_per_eV_per_atom_in_ranges_from_the_fermi_level": {"−1.5 to 0 eV": 0.45, "−0.3 to 0 eV": 0.26, "0 to 0.3 eV": 0.35, "0 to 1.5 eV": 0.41}, "shares_at_the_fermi_level_percent": {"Ti 3d": 50, "Ge 4p": 22, "W 5d": 21, "Ge 4s": 4, "the rest": 3}, "states_at_the_fermi_level_per_eV_per_atom_of_its_element": {"Ti 3d": 0.59, "W 5d": 0.51, "Ge 4s": 0.015, "Ge 4p": 0.086}}, "ground_state": {"method": "r²SCAN", "program": "our DFT code", "energy_above_hull_meV_per_atom": 74, "magnetic_order": "none"}, "notes_on_the_results": {"notes": ["Within 1.5 eV of the Fermi level the density of states, per eV and atom and averaged over about 0.1 eV, is highest (0.75) at the lower end of that range. Within 1.5 eV of the Fermi level it is lowest (0.25) at −0.10 eV."]}, "run_times": {"this_property": ["Our DFT code, r²SCAN single point with density of states (9 atoms, 486 k-points, 2,560-point k-mesh for the density of states): 49 s on 16 vCPUs (AMD EPYC)."]}}